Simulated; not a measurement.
{"material": "amorphous SiO₂/largely crystalline HfO₂ with an oxide layer of 75% Sn and 25% Sc", "family": "dipole layers between amorphous silica and largely crystalline hafnia", "design": {"dopant": "Sc", "codopant": "Sn", "share": 75}, "added_cations_1e14_per_cm2": {"Sc": 1.81, "Sn": 5.44}, "method": "Learned potentials made this structure. NEP89 quenched the two films, and PET-MAD relaxed them, and then, with every mass set to 25 u, melted the middle of the stack at 5000 K, held it at 3200 K for 4.5 ps, cooled it to 1400 K in 9 ps and then to 100 K, and relaxed it. r²SCAN at 500 eV (PAW, Γ point, dipole correction) then relaxed it for up to 12 steps, towards 0.12 eV/Å. Atoms tagged 0 stayed where the potentials put them, and those tagged 2 moved as one body. The undoped stacks' and crystalline oxides' values were calculated beforehand in the DFT code, with the same PAW files. A threshold shift is the vacuum step of a blank, which is the same stack with a layer of HfO₂, less this stack's.", "check_against_measurements": "This method missed its check: for six elements, differences between mean shifts were 0.32 V off, where 0.25 was allowed and predicting no change gives 0.44. That supports a large change's direction, and not its size. The other quantities are unchecked. Measured with Sc alone, in other stacks: −0.05 V for a whole film of its oxide, with fixed charge taken out (Adachi et al., ECS Transactions 11(4), 157, 2007). No measured shift was compared for Sn.", "limits": "There is no silicon channel, gate metal or fixed charge, and the layer was put at the interface by hand. The potentials have no explicit long-range electrostatics. PET-MAD's energies favour large dipoles more than r²SCAN's do, so it probably exaggerates differences between layers. The slab's free faces can set its gap. The melt's height is fixed by an assumed volume for each oxide, which the added thickness mostly repeats.", "note": "This is one small glass. Its step scatters from glass to glass by 0.6 to 1.2 V, depending on the layer, so only the mean of many is a prediction. A state's shares are as the DFT code divides it among the atoms, and another division would give other shares.", "zero_of_the_shifts": "The blank only adds HfO₂ to HfO₂, which should shift nothing, yet its vacuum step lies 0.26 ± 0.05 V from that of the stack with no layer, for an unknown cause. So the zero of these shifts is unsure by about that much, and those from the blank were mostly more negative than the measured ones. This layer's mean shift is negative from the blank and positive from the stack with no layer, so the calculation doesn't show which way it moves a threshold.", "threshold_shift_of_all_cells_V": {"mean": -0.063, "standard_error": 0.071, "cells": 120, "mean_from_the_stack_with_no_layer": 0.221}, "r2SCAN": {"vacuum_step_hafnia_less_silica_eV": -1.223, "slab_gap_eV": 2.931, "highest_filled_state_shares": {"Si": 0.0, "O": 0.95, "Hf": 0.05, "Sc": 0.0, "Sn": 0.0}, "lowest_empty_state_shares": {"Si": 0.05, "O": 0.57, "Hf": 0.04, "Sc": 0.0, "Sn": 0.34}, "threshold_shift_V": -0.919, "largest_force_left_eV_per_angstrom": 0.113, "dopants": {"Sc": {"effective_coordination_number": 5.0, "oxygen_bond_angstrom": 2.114, "share_of_its_oxygens_on_Si": 0.55, "share_of_its_oxygens_on_Hf": 0.73}, "Sn": {"effective_coordination_number": 4.67, "oxygen_bond_angstrom": 2.004, "share_of_its_oxygens_on_Si": 0.58, "share_of_its_oxygens_on_Hf": 0.46}}, "Si_O_Si_bridges": 38, "oxygens_on_one_Si": 20, "O_O_bonds": 0}, "structure_from_the_learned_potentials": {"cell_angstrom": [10.5, 10.5, 29.0], "elements": "Si Si O O O Si O Si Si O O Si O O Si O O O O O O Si O O Si Si Si Si O O O Si O O O O Si O Si O O O O O Si O O O Si O O Si O Si O O Si O O O Si O Si O O O O O Si O Si O Hf O Hf O O O O O O O O O Hf Hf Hf Hf O O O O O O O Hf Hf Hf O O O O O Hf Hf O O O O Hf O Hf O O O Hf O Hf Hf O Hf O O Hf O O O O Hf Hf Hf O Hf O O O O O Hf O Hf O O O O O O Sc Sn Sn O Sn O O Sn O Sn O O O O O O Sn O Sc O", "tags": "11010011101110000100101101000010011000100000001101111100010111110011101111111111112121212122211211222122222122221212212212121221212111212111122211111111111111111111111", "positions_angstrom": [[0.656, 2.568, 13.137], [5.746, 7.537, 9.412], [6.332, 1.3, 5.102], [5.384, 2.572, 15.584], [5.314, 8.679, 8.31], [4.929, 1.329, 5.956], [0.813, 1.166, 14.038], [8.138, 3.693, 10.468], [3.279, 7.441, 14.409], [9.841, 3.925, 6.83], [6.661, 3.39, 11.085], [1.488, 9.965, 10.765], [0.983, 2.457, 11.56], [1.359, 10.039, 5.349], [8.41, 9.022, 7.297], [3.289, 8.158, 5.529], [5.456, 6.79, 6.326], [8.609, 5.004, 11.286], [3.045, 9.826, 7.542], [9.927, 9.384, 6.868], [4.541, 6.605, 9.935], [8.284, 3.799, 7.291], [4.569, 2.074, 11.797], [0.612, 0.533, 9.918], [10.483, 0.13, 5.994], [9.317, 6.334, 11.861], [7.74, 1.018, 5.877], [6.879, 6.454, 7.02], [4.402, 2.863, 6.036], [0.426, 1.409, 6.864], [2.552, 8.528, 15.39], [3.821, 6.833, 6.308], [3.861, 0.31, 5.266], [5.189, 10.115, 12.191], [0.646, 9.17, 11.888], [8.003, 7.577, 6.692], [0.567, 2.962, 7.256], [3.082, 6.84, 7.787], [0.178, 2.096, 10.199], [7.867, 2.301, 6.863], [8.279, 9.181, 8.889], [9.19, 0.723, 5.123], [6.716, 6.516, 8.639], [3.444, 5.372, 5.682], [4.472, 10.071, 8.315], [1.948, 3.514, 6.681], [5.082, 10.371, 15.057], [4.302, 0.215, 9.787], [2.856, 9.693, 5.912], [0.394, 6.063, 11.931], [9.116, 2.386, 10.58], [3.449, 5.818, 8.984], [6.541, 8.228, 10.624], [5.752, 8.917, 14.961], [8.104, 3.951, 8.883], [0.556, 2.949, 8.874], [3.469, 4.04, 6.632], [3.758, 4.762, 19.102], [7.447, 10.14, 6.659], [9.052, 7.553, 10.811], [5.785, 2.981, 12.389], [2.635, 0.212, 11.732], [9.725, 7.388, 14.615], [0.534, 6.463, 14.917], [3.98, 4.497, 8.137], [5.157, 0.792, 7.49], [2.242, 5.644, 10.024], [8.225, 10.08, 11.4], [4.194, 0.552, 11.36], [7.414, 4.981, 6.595], [8.074, 8.777, 10.442], [2.162, 8.711, 9.963], [7.797, 6.477, 19.785], [0.736, 7.838, 18.147], [9.556, 3.874, 18.504], [3.982, 7.747, 18.219], [9.465, 2.602, 20.155], [6.085, 5.393, 19.716], [7.153, 9.139, 14.152], [0.941, 4.899, 18.468], [8.125, 5.303, 17.965], [9.456, 5.269, 20.008], [2.419, 9.494, 23.889], [4.225, 10.102, 17.684], [2.417, 2.81, 22.363], [2.481, 3.445, 18.435], [5.917, 8.059, 22.369], [7.697, 1.375, 19.705], [4.168, 6.656, 21.883], [10.147, 3.624, 16.07], [9.419, 9.491, 23.894], [7.667, 9.178, 22.076], [2.417, 1.434, 23.836], [8.849, 1.378, 15.71], [0.212, 10.032, 16.979], [4.17, 0.145, 23.461], [0.29, 1.31, 16.157], [8.319, 3.032, 14.803], [2.418, 6.685, 23.839], [0.668, 9.178, 22.073], [0.67, 6.657, 21.882], [6.792, 10.481, 18.707], [0.667, 3.928, 22.071], [5.918, 2.811, 22.364], [7.669, 0.144, 23.462], [2.415, 4.243, 23.89], [7.666, 6.658, 21.883], [2.403, 7.306, 20.296], [4.166, 1.407, 21.88], [7.668, 5.394, 23.462], [0.67, 1.406, 21.878], [9.418, 2.81, 22.363], [6.095, 8.177, 16.368], [5.919, 4.239, 23.893], [6.099, 2.631, 20.215], [4.167, 5.394, 23.464], [7.669, 1.406, 21.879], [7.272, 6.308, 16.487], [0.668, 5.394, 23.461], [9.418, 6.681, 23.836], [0.676, 1.094, 19.818], [4.168, 3.928, 22.075], [1.866, 10.204, 19.207], [9.418, 8.06, 22.367], [5.874, 7.911, 20.191], [4.171, 9.181, 22.072], [9.418, 1.43, 23.832], [9.473, 7.836, 20.144], [2.419, 8.061, 22.366], [2.242, 9.279, 17.5], [0.669, 0.145, 23.459], [4.856, 7.775, 14.22], [4.235, 6.563, 19.796], [0.578, 2.244, 18.043], [5.917, 9.488, 23.898], [7.595, 4.815, 15.207], [9.418, 4.241, 23.89], [2.12, 2.595, 20.185], [5.811, 3.75, 18.564], [9.412, 0.102, 19.434], [0.624, 6.579, 19.711], [5.919, 1.428, 23.831], [7.668, 3.928, 22.073], [5.915, 6.68, 23.838], [8.828, 7.406, 15.944], [7.69, 2.798, 18.197], [9.628, 3.088, 13.37], [1.38, 9.594, 13.729], [4.534, 4.342, 15.257], [1.779, 7.188, 11.205], [2.363, 0.708, 16.336], [4.325, 1.135, 16.44], [5.493, 5.15, 16.833], [7.604, 7.799, 18.255], [1.226, 4.73, 15.307], [2.573, 7.773, 12.97], [5.727, 8.89, 18.31], [6.906, 2.011, 13.27], [2.709, 3.822, 16.317], [4.271, 2.477, 18.019], [10.266, 8.869, 14.342], [5.236, 4.154, 13.343], [1.69, 3.646, 13.739], [6.981, 0.033, 12.827], [3.187, 5.851, 14.824], [9.477, 8.941, 18.249], [8.86, 6.76, 13.359]]}, "structure_after_r2SCAN": {"cell_angstrom": [10.5, 10.5, 29.0], "elements": "Si Si O O O Si O Si Si O O Si O O Si O O O O O O Si O O Si Si Si Si O O O Si O O O O Si O Si O O O O O Si O O O Si O O Si O Si O O Si O O O Si O Si O O O O O Si O Si O Hf O Hf O O O O O O O O O Hf Hf Hf Hf O O O O O O O Hf Hf Hf O O O O O Hf Hf O O O O Hf O Hf O O O Hf O Hf Hf O Hf O O Hf O O O O Hf Hf Hf O Hf O O O O O Hf O Hf O O O O O O Sc Sn Sn O Sn O O Sn O Sn O O O O O O Sn O Sc O", "tags": "11010011101110000100101101000010011000100000001101111100010111110011101111111111112121212122211211222122222122221212212212121221212111212111122211111111111111111111111", "positions_angstrom": [[0.714, 2.308, 13.046], [5.718, 7.519, 9.404], [6.332, 1.3, 5.102], [4.487, 1.925, 14.921], [5.314, 8.679, 8.31], [4.929, 1.329, 5.956], [0.717, 0.871, 13.858], [8.091, 3.583, 10.448], [3.216, 7.021, 14.203], [9.841, 3.925, 6.83], [6.634, 3.148, 11.025], [1.403, 9.847, 10.722], [1.069, 2.332, 11.476], [1.359, 10.039, 5.349], [8.41, 9.022, 7.297], [3.289, 8.158, 5.529], [5.456, 6.79, 6.326], [8.43, 4.9, 11.315], [3.045, 9.826, 7.542], [9.927, 9.384, 6.868], [4.514, 6.586, 9.927], [8.284, 3.799, 7.291], [4.482, 1.938, 11.767], [0.557, 0.448, 9.883], [10.483, 0.13, 5.994], [9.202, 6.22, 11.816], [7.74, 1.018, 5.877], [6.879, 6.454, 7.02], [4.402, 2.863, 6.036], [0.426, 1.409, 6.864], [2.526, 8.056, 15.247], [3.821, 6.833, 6.308], [3.861, 0.31, 5.266], [5.13, 9.978, 12.203], [0.574, 9.014, 11.84], [8.003, 7.577, 6.692], [0.567, 2.962, 7.256], [3.082, 6.84, 7.787], [0.186, 2.029, 10.152], [7.867, 2.301, 6.863], [8.279, 9.181, 8.889], [9.19, 0.723, 5.123], [6.716, 6.516, 8.639], [3.444, 5.372, 5.682], [4.472, 10.071, 8.315], [1.948, 3.514, 6.681], [5.136, 9.881, 14.977], [4.259, 0.146, 9.792], [2.856, 9.693, 5.912], [0.272, 5.89, 11.811], [9.135, 2.327, 10.548], [3.435, 5.802, 8.973], [6.507, 8.204, 10.617], [5.704, 8.392, 14.772], [8.104, 3.951, 8.883], [0.556, 2.949, 8.874], [3.469, 4.04, 6.632], [3.595, 4.05, 18.986], [7.447, 10.14, 6.659], [8.978, 7.457, 10.773], [5.743, 2.785, 12.335], [2.581, 0.015, 11.717], [9.635, 7.146, 14.627], [0.353, 6.094, 14.931], [3.98, 4.497, 8.137], [5.157, 0.792, 7.49], [2.196, 5.564, 9.953], [8.18, 9.992, 11.458], [4.136, 0.41, 11.372], [7.414, 4.981, 6.595], [8.043, 8.735, 10.437], [2.019, 8.604, 9.866], [7.588, 5.818, 19.605], [0.53, 7.168, 17.948], [9.348, 3.24, 18.36], [3.764, 7.083, 18.015], [9.246, 1.909, 19.972], [5.899, 4.741, 19.464], [7.113, 8.69, 14.007], [0.741, 4.242, 18.374], [8.073, 4.77, 17.746], [9.22, 4.579, 19.886], [2.194, 8.76, 23.7], [3.944, 9.478, 17.446], [2.192, 2.076, 22.174], [2.266, 2.807, 18.287], [5.691, 7.325, 22.18], [7.483, 0.702, 19.512], [3.942, 5.922, 21.694], [10.004, 3.122, 15.96], [9.193, 8.757, 23.704], [7.441, 8.444, 21.887], [2.191, 0.7, 23.647], [8.67, 0.894, 15.295], [-0.044, 9.458, 16.904], [3.944, -0.589, 23.272], [0.032, 0.681, 15.965], [8.382, 2.734, 14.573], [2.192, 5.951, 23.649], [0.442, 8.444, 21.884], [0.445, 5.923, 21.693], [6.514, 9.863, 18.492], [0.442, 3.194, 21.881], [5.692, 2.077, 22.174], [7.443, -0.59, 23.273], [2.19, 3.509, 23.701], [7.44, 5.924, 21.694], [2.186, 6.632, 20.096], [3.941, 0.673, 21.69], [7.442, 4.66, 23.273], [0.444, 0.672, 21.688], [9.192, 2.076, 22.174], [5.906, 7.563, 16.157], [5.693, 3.505, 23.703], [5.858, 1.933, 20.01], [3.942, 4.66, 23.275], [7.443, 0.672, 21.69], [7.151, 5.781, 16.318], [0.443, 4.66, 23.272], [9.193, 5.947, 23.647], [0.434, 0.402, 19.619], [3.942, 3.194, 21.886], [1.677, 9.551, 19.028], [9.192, 7.326, 22.178], [5.619, 7.245, 20.01], [3.945, 8.447, 21.883], [9.192, 0.696, 23.643], [9.249, 7.155, 19.937], [2.193, 7.327, 22.177], [1.984, 8.612, 17.323], [0.443, -0.589, 23.27], [4.778, 7.361, 13.931], [4.023, 5.898, 19.611], [0.362, 1.596, 17.84], [5.692, 8.754, 23.708], [7.69, 4.516, 14.948], [9.193, 3.507, 23.701], [1.9, 1.887, 19.996], [5.572, 3.075, 18.398], [9.155, -0.582, 19.247], [0.397, 5.92, 19.542], [5.693, 0.694, 23.641], [7.443, 3.194, 21.884], [5.689, 5.946, 23.649], [8.693, 7.138, 15.95], [7.486, 2.194, 18.02], [9.721, 2.945, 13.221], [1.428, 9.308, 13.687], [4.218, 3.845, 15.045], [1.597, 7.076, 11.077], [2.054, 0.01, 15.974], [3.999, 0.502, 16.16], [5.456, 4.403, 16.566], [7.307, 7.171, 18.112], [1.028, 4.354, 15.279], [2.464, 7.489, 12.829], [5.456, 8.269, 18.115], [6.851, 1.802, 13.226], [2.498, 3.562, 16.318], [4.052, 1.854, 17.688], [10.307, 8.587, 14.375], [5.265, 3.968, 13.302], [1.742, 3.324, 13.763], [6.914, -0.208, 12.928], [3.058, 5.469, 14.652], [9.226, 8.245, 17.997], [8.792, 6.625, 13.326]]}, "run_times": ["melt and quench of 2 cells with the learned potential PET-MAD, 64 runs (167 atoms): 2,119 to 5,516 s each on 4 vCPUs (AMD EPYC, Intel Xeon).", "r²SCAN relaxation, 127 runs (167 atoms): 116 to 1,240 s each on 16 vCPUs (AMD EPYC, Intel Xeon).", "HSE06 single point, 4 runs (167 atoms): 439 to 842 s each on 16 vCPUs (AMD EPYC, Intel Xeon)."]}